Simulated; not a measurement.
{"formula": "Ca2Ag4Al3", "space_group": "Cmce", "property": "relaxed structure and formation energy", "method": {"name": "r²SCAN", "program": "dft", "known_error": "On alloys and other crystals with few anions or none in our tests, it missed measured formation enthalpies by 0.05 eV per atom and volumes by 1.5% on average. Its competing phases and elements may have used any of our builds. Put on one zero, their energies agreed within 0.13 meV per atom in nine of ten, but about one magnetic run in fifty ended in another state."}, "notes": ["A learned potential took the relaxation's first steps, and DFT finished it. No distortion of lower symmetry was looked for, except any that an order of spins or orbitals brings, so the crystal may be unstable against one.", "The hull is built from a list of measured and predicted phases of these elements, in the same method. Most of those were relaxed by a learned potential and then loosely by DFT, which in a few left the potential's cell as it was.", "In our tests the cohesive energies of 22 transition metals missed by 0.4 eV per atom on average, and a compound carries its elements' errors in proportion.", "The states at the Fermi level are averaged over about 0.1 eV.", "A label such as Ag1 counts that element's sites, in the structure's order.", "The formation energy is relative to fcc Ca, fcc Ag and fcc Al.", "Our list of phases has no other structure of this formula, so none was compared."], "values": {"formation_energy_eV_per_atom": -0.26, "energy_above_hull_meV_per_atom": 38, "cohesive_energy_eV_per_atom": 3.2, "band_gap_eV": 0.0, "states_at_fermi_level_per_eV_per_atom": 0.36, "unenhanced_sommerfeld_coefficient_mJ_per_K2_per_mol_of_atoms": 0.84, "density_g_per_cm3": 5.43, "volume_Å3_per_atom": 20.13, "magnetic_order": "none", "dimensions_of_bonding": 3, "is_polar": false, "nearest_neighbours_Å": {"Ag–Al": 2.67, "Ca–Ag": 3.15}, "neighbours": {"Ca": "8 Ag at 3.15 to 3.66 Å, 5 Al (2 at 3.20, 2 at 3.39 and 1 at 3.55 Å) and 3 Ca (1 at 3.64 and 2 at 3.71 Å)", "Ag1": "3 Al (2 at 2.67 and 1 at 2.69 Å), 4 Ag (2 at 2.86 and 2 at 3.08 Å) and 4 Ca (2 at 3.15 and 2 at 3.31 Å)", "Ag2": "5 Al (2 at 2.69, 2 at 2.72 and 1 at 2.87 Å), 2 Ag at 3.08 Å and 4 Ca (2 at 3.18, 1 at 3.26 and 1 at 3.66 Å)", "Al1": "6 Ag (4 at 2.67 and 2 at 2.87 Å) and 6 Ca (4 at 3.39 and 2 at 3.55 Å) [icosahedron]", "Al2": "5 Ag (3 at 2.69 and 2 at 2.72 Å), 2 Al at 2.86 Å and 2 Ca at 3.20 Å"}, "lowest_mixture_of_other_formulas": [{"formula": "Ca2Ag3Al", "space_group": "P6_3/mmc", "share_of_atoms": 0.333, "formation_energy_eV_per_atom": -0.317, "structure_is_from": "Alexandria"}, {"formula": "CaAg2Al3", "space_group": "P6/mmm", "share_of_atoms": 0.333, "formation_energy_eV_per_atom": -0.302, "structure_is_from": "Alexandria"}, {"formula": "CaAg3Al2", "space_group": "Cmmm", "share_of_atoms": 0.333, "formation_energy_eV_per_atom": -0.275, "structure_is_by_analogy": true}], "energy_above_that_mixture_meV_per_atom": 38}, "structure": {"cell": {"a": 5.726, "b": 16.103, "c": 7.859}, "sites": [["Ca", "8f", 0, 0.1021, 0.4], ["Ag", "8e", 0.25, 0.4315, 0.25], ["Ag", "8f", 0, 0.1779, 0.0151], ["Al", "4a", 0, 0, 0], ["Al", "8e", 0.25, 0.2643, 0.25]], "relaxed_in": "r²SCAN", "before_relaxation": {"source": "a calculated one from the Alexandria database", "space_group": "Cmce", "cell": {"a": 5.811, "b": 16.206, "c": 7.876}, "sites": [["Ca", "8f", 0, 0.1024, 0.4001], ["Ag", "8e", 0.25, 0.4329, 0.25], ["Ag", "8f", 0, 0.1766, 0.0165], ["Al", "4a", 0, 0, 0], ["Al", "8e", 0.25, 0.2651, 0.25]]}}, "notes_on_the_results": {"notes": ["The relaxed crystal is itself among the listed phases, one from Alexandria.", "No lower state came from starting with parallel spins."]}, "run_times": {"relaxation_and_ground_state": ["The learned potential PET-MAD, first guess at the structure, which DFT may not use (18 atoms): 12 s on 4 vCPUs (AMD EPYC).", "r²SCAN single point, 5 runs (18 atoms): from 16 s (96 k-points, light settings) to 67 s (300 k-points) on 4 vCPUs, summing to 2.5 min.", "r²SCAN relaxation, 2 runs (18 atoms): 2.0 min (120 k-points, 7 steps) and 2.2 min (300 k-points, 5 steps) on 4 vCPUs.", "r²SCAN single point with band energies (18 atoms, 144 k-points, bands at 116 k-points): 1.9 min on 4 vCPUs (Intel Xeon Platinum 8488C).", "Together these used 35 vCPU-minutes."]}}